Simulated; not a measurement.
{"formula": "SrCdB2O5", "space_group": "C2/c", "property": "phonon spectrum", "method": {"name": "harmonic phonons by finite displacements in r²SCAN", "program": "The DFT code for the forces and phonopy 4.13 for the interpolation, with our own scripts for the force constants and sums", "known_error": "In our tests of r²SCAN on insulators without moments, the highest optical frequency at Γ, without any longitudinal shift, was typically 1.3% from the measured one (91 crystals) and the entropy at 298 K 1.2% (62), with nine in ten within about 6 and 4%, but one soft polar mode was 30% too low."}, "notes": ["The force constants are from frozen waves at 6 distinct wavevectors, on a superlattice that is at least 12 Å across.", "The LO–TO splitting is from Born charges and ε∞ found by perturbation theory with r²SCAN.", "The optical frequencies at Γ are without the shift of the longitudinal modes.", "The sums over the modes are given whether or not the crystal survives to each temperature, and leave out anharmonicity and thermal expansion.", "An instability between the calculated wavevectors could be missed, as could a weak one to a uniform strain.", "The Debye temperature is that of a Debye spectrum with the same mean frequency, and can lie far from the usual one, which rests on the sound waves.", "The dispersion's lines are in the reciprocal axes of the conventional cell, and run from Γ up to the wave that doubles the primitive cell. A point with * is interpolated, which is least sure for the lowest branches, and can make a real mode imaginary. At ζ = 0 the longitudinal modes have their shift for that direction. Only the lowest and the highest modes are listed, and … stands for the rest.", "Wavevectors q are in the reciprocal axes of the conventional cell. After ≡ comes the shortest equivalent one.", "The remaining notes are on the crystal's structure and ground state.", "The gap in r²SCAN is typically 20 to 30% too narrow, by our tests."], "values": {"has_imaginary_modes": false, "highest_frequency_cm-1": 1453, "optical_frequencies_at_gamma_cm-1": [66, 68, 73, 74, 84, 92, 98, 102, 104, 106, 107, 114, 115, 128, 128, 133, 137, 139, 140, 144, 151, 155, 165, 166, 182, 186, 186, 190, 192, 195, 203, 207, 214, 215, 216, 220, 225, 225, 231, 232, 239, 248, 252, 257, 262, 276, 284, 287, 294, 301, 308, 309, 314, 337, 345, 353, 356, 447, 451, 451, 459, 499, 499, 499, 511, 599, 602, 614, 618, 642, 645, 646, 650, 698, 698, 722, 726, 743, 744, 756, 757, 807, 814, 815, 821, 988, 990, 991, 993, 1112, 1113, 1131, 1148, 1236, 1239, 1260, 1261, 1321, 1321, 1338, 1343, 1368, 1373, 1385, 1415], "highest_longitudinal_frequency_at_gamma_cm-1": 1441, "frequencies_at_zone_boundary_cm-1": {"q = (0, 0, 1/2)": [35, 35, 47, 47, 73, 73, 83, 83, 96, 96, 100, 100, 106, 106, 116, 116, 124, 124, 134, 134, 140, 140, 148, 148, 167, 167, 169, 169, 182, 182, 188, 188, 202, 202, 206, 206, 213, 213, 230, 230, 233, 233, 249, 249, 252, 252, 264, 264, 284, 284, 295, 295, 309, 309, 320, 320, 336, 336, 358, 358, 448, 448, 456, 456, 499, 499, 505, 505, 607, 607, 616, 616, 645, 645, 646, 646, 698, 698, 724, 724, 745, 745, 757, 757, 810, 810, 819, 819, 990, 990, 992, 992, 1120, 1120, 1152, 1152, 1243, 1243, 1260, 1260, 1320, 1320, 1346, 1346, 1376, 1376, 1423, 1423], "q = (1/2, 1/2, 0)": [55, 59, 74, 77, 78, 83, 87, 91, 94, 94, 102, 105, 110, 115, 115, 119, 125, 129, 131, 132, 142, 146, 157, 158, 165, 173, 177, 177, 183, 187, 195, 197, 198, 204, 204, 212, 215, 219, 223, 224, 228, 230, 241, 243, 245, 248, 257, 266, 266, 273, 279, 292, 302, 312, 313, 322, 328, 340, 349, 368, 450, 454, 455, 466, 494, 495, 504, 508, 602, 606, 610, 614, 641, 644, 647, 650, 698, 709, 721, 731, 744, 746, 749, 756, 809, 812, 818, 822, 989, 991, 993, 993, 1114, 1115, 1146, 1150, 1236, 1240, 1259, 1268, 1315, 1326, 1331, 1349, 1369, 1386, 1387, 1451], "q = (1/2, 1/2, 1/2)": [61, 68, 74, 76, 76, 84, 85, 87, 92, 99, 103, 109, 110, 114, 116, 121, 124, 127, 129, 133, 141, 145, 147, 158, 164, 165, 172, 180, 184, 188, 191, 199, 205, 206, 209, 209, 215, 218, 221, 225, 227, 235, 237, 241, 247, 255, 257, 260, 268, 272, 276, 288, 305, 306, 316, 325, 326, 344, 352, 364, 450, 453, 457, 467, 491, 500, 502, 508, 599, 600, 615, 617, 641, 645, 647, 648, 698, 710, 722, 730, 744, 746, 748, 756, 808, 814, 818, 822, 988, 991, 992, 995, 1112, 1119, 1128, 1168, 1239, 1241, 1260, 1264, 1316, 1331, 1333, 1336, 1372, 1386, 1386, 1453], "q = (1, 0, 0) ≡ (0, 1, 0)": [69, 72, 78, 79, 80, 84, 84, 87, 88, 94, 99, 101, 110, 119, 121, 129, 132, 136, 140, 146, 151, 153, 155, 162, 165, 166, 169, 182, 186, 187, 190, 203, 205, 207, 210, 212, 214, 218, 222, 225, 226, 227, 232, 238, 238, 253, 253, 256, 265, 269, 277, 278, 297, 305, 318, 319, 326, 348, 356, 367, 450, 450, 455, 471, 492, 492, 505, 505, 599, 600, 612, 618, 639, 639, 646, 653, 708, 709, 730, 731, 742, 744, 749, 754, 807, 809, 816, 826, 991, 992, 993, 995, 1128, 1130, 1130, 1134, 1229, 1239, 1249, 1266, 1315, 1327, 1341, 1345, 1376, 1399, 1411, 1411], "q = (1, 0, 1/2) ≡ (0, 1, 1/2)": [72, 72, 79, 79, 84, 84, 88, 88, 91, 91, 105, 105, 109, 109, 127, 127, 135, 135, 139, 139, 151, 151, 153, 153, 163, 163, 184, 184, 192, 192, 196, 196, 200, 200, 212, 212, 215, 215, 218, 218, 228, 228, 236, 236, 248, 248, 257, 257, 261, 261, 280, 280, 305, 305, 314, 314, 336, 336, 363, 363, 452, 452, 462, 462, 491, 491, 506, 506, 604, 604, 612, 612, 639, 639, 650, 650, 708, 708, 731, 731, 744, 744, 750, 750, 807, 807, 821, 821, 992, 992, 994, 994, 1128, 1128, 1133, 1133, 1232, 1232, 1259, 1259, 1319, 1319, 1353, 1353, 1374, 1374, 1417, 1417]}, "dispersion_cm-1": {"(ζ, 0, 0)": {"ζ = 0": [0, 0, 0, 66, 70, 73, 74, 84, 92, 99, 102, 104, 107, 107, 114, 115, 127, "…", 1363, 1373, 1385, 1415, 1417], "ζ = 1/2*": [56, 60, 73, 77, 81, 86, 86, 91, 93, 94, 100, 102, 107, 111, 116, "…", 1358, 1371, 1377, 1415, 1430], "ζ = 1": [69, 72, 78, 79, 80, 84, 84, 87, 88, 94, 99, 101, 110, 119, 121, "…", 1345, 1376, 1399, 1411, 1411]}, "(0, ζ, 0)": {"ζ = 0": [0, 0, 0, 66, 68, 73, 74, 84, 92, 98, 102, 104, 107, 107, 114, 115, 127, "…", 1345, 1368, 1373, 1415, 1434], "ζ = 1/2*": [42, 47, 67, 68, 76, 78, 84, 87, 91, 94, 104, 107, 107, 113, 114, "…", 1342, 1369, 1389, 1409, 1427], "ζ = 1": [69, 72, 78, 79, 80, 84, 84, 87, 88, 94, 99, 101, 110, 119, 121, "…", 1345, 1376, 1399, 1411, 1411]}, "(0, 0, ζ)": {"ζ = 0": [0, 0, 0, 66, 69, 73, 74, 84, 92, 98, 102, 104, 107, 107, 114, 115, 127, "…", 1344, 1373, 1385, 1415, 1428], "ζ = 1/4*": [20, 21, 42, 59, 59, 76, 78, 87, 93, 97, 102, 104, 104, 108, 114, "…", 1345, 1373, 1382, 1418, 1427], "ζ = 1/2": [35, 35, 47, 47, 73, 73, 83, 83, 96, 96, 100, 100, 106, 106, 116, 116, 124, 124, 134, 134, 140, 140, 148, 148, 167, 167, 169, 169, 182, 182, "…", 1260, 1260, 1320, 1320, 1346, 1346, 1376, 1376, 1423, 1423]}}, "density_of_states": {"bin_width_cm-1": 100, "percent_of_modes": [10, 20, 18, 7, 6, 2, 7, 7, 4, 4, 0, 4, 4, 6, 1]}, "mean_frequency_cm-1": 498, "mean_frequency_by_element_cm-1": {"Sr": 138, "Cd": 128, "B": 892, "O": 486}, "debye_temperature_of_the_mean_frequency_K": 955, "widest_gap_cm-1": 162, "branch_groups": [{"branches": 60, "range_cm-1": [0, 369], "kinetic_energy_percent": {"O": 54, "Cd": 20, "Sr": 20}}, {"branches": 4, "range_cm-1": [447, 471], "kinetic_energy_percent": {"O": 87, "B": 12}}, {"branches": 4, "range_cm-1": [489, 512], "kinetic_energy_percent": {"O": 87, "B": 12}}, {"branches": 4, "range_cm-1": [598, 621], "kinetic_energy_percent": {"O": 83, "B": 16}}, {"branches": 4, "range_cm-1": [638, 653], "kinetic_energy_percent": {"O": 87, "B": 13}}, {"branches": 2, "range_cm-1": [698, 710], "kinetic_energy_percent": {"B": 77, "O": 23}}, {"branches": 2, "range_cm-1": [721, 732], "kinetic_energy_percent": {"B": 76, "O": 24}}, {"branches": 4, "range_cm-1": [742, 757], "kinetic_energy_percent": {"B": 69, "O": 31}}, {"branches": 4, "range_cm-1": [807, 826], "kinetic_energy_percent": {"O": 77, "B": 23}}, {"branches": 4, "range_cm-1": [988, 995], "kinetic_energy_percent": {"O": 98}}, {"branches": 4, "range_cm-1": [1111, 1204], "kinetic_energy_percent": {"B": 61, "O": 38}}, {"branches": 4, "range_cm-1": [1229, 1274], "kinetic_energy_percent": {"B": 71, "O": 29}}, {"branches": 8, "range_cm-1": [1315, 1453], "kinetic_energy_percent": {"B": 73, "O": 27}}], "zero_point_energy_meV_per_atom": 92.6, "vibrational_free_energy_meV_per_atom": {"50 K": 92, "100 K": 91, "200 K": 81, "298 K": 65, "600 K": -15, "1000 K": -173}, "vibrational_entropy_J_per_K_mol_atoms": {"50 K": 1.5, "100 K": 5.3, "200 K": 12.7, "298 K": 18.6, "600 K": 31.9, "1000 K": 43.4}, "isochoric_heat_capacity_J_per_K_mol_atoms": {"50 K": 3.3, "100 K": 8.0, "200 K": 13.3, "298 K": 16.4, "600 K": 21.3, "1000 K": 23.4}, "isochoric_specific_heat_at_298_K_J_per_g_K": 0.489, "mean_on_site_force_constant_N_per_m": {"Sr": 120, "Cd": 141, "B": 615, "O": 330}, "rms_displacement_along_one_axis_at_298_K_Å": {"Sr": 0.089, "Cd": 0.085, "B": 0.082, "O": 0.098}, "rms_displacement_along_one_axis_at_0_K_Å": {"Sr": 0.041, "Cd": 0.038, "B": 0.054, "O": 0.06}, "rms_displacement_by_axis_at_298_K_Å": {"Sr": {"a": 0.089, "b": 0.086, "c": 0.091}, "Cd": {"a": 0.089, "b": 0.081, "c": 0.084}, "B": {"a": 0.08, "b": 0.085, "c": 0.08}, "O": {"a": 0.094, "b": 0.106, "c": 0.091}}}, "structure": {"cell": {"a": 7.64, "b": 10.175, "c": 11.148, "beta": 99.21}, "sites": [["Sr", "4e", 0, 0.1311, 0.25], ["Sr", "4e", 0, 0.684, 0.25], ["Cd", "8f", 0.1635, 0.4017, 0.4429], ["B", "8f", 0.0928, 0.1361, 0.004], ["B", "8f", 0.228, 0.4035, 0.1688], ["O", "8f", 0.0612, 0.195, 0.4763], ["O", "8f", 0.1122, 0.1155, 0.8809], ["O", "8f", 0.1207, 0.4941, 0.6269], ["O", "8f", 0.2078, 0.3216, 0.2606], ["O", "8f", 0.2185, 0.0961, 0.0963]], "relaxed_in": "r²SCAN", "starting_structure": "a measured one from the Crystallography Open Database"}, "ground_state": {"method": "r²SCAN", "program": "dft", "energy_above_hull_meV_per_atom": 0, "magnetic_order": "none"}, "notes_on_the_results": {"notes": ["The zone's boundary is listed only where a wave doubles the cell. The softest mode there has 38% of its kinetic energy on Sr, 32% on Cd and 24% on O. Sr moves furthest."]}, "run_times": {"this_property": ["r²SCAN single point (36 atoms, 32 k-points): 35 s on 4 vCPUs (Intel Xeon).", "r²SCAN single point, 246 runs: from 13 s (36 atoms, 32 k-points) to 1.7 min (72 atoms, 16 k-points) on 16 vCPUs, summing to 2.6 h.", "r²SCAN DFPT permittivity and Born charges with their ground state (36 atoms, 24 k-points, further k-points of its own for the field's response): 60 s on 16 vCPUs (Intel Xeon).", "phonopy, phonon spectrum and thermal properties from given force constants (36 atoms): 32 s on 4 vCPUs (Intel Xeon).", "phonopy, phonon density of states from given force constants (36 atoms): 9 s on 4 vCPUs (Intel Xeon).", "phonopy, phonon dispersion from given force constants (36 atoms): 2 s on 4 vCPUs (Intel Xeon).", "Together these used 42 vCPU-hours."]}}